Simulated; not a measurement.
{"formula": "La2Pt5Si", "space_group": "Imm2", "property": "Bader charges", "method": {"name": "r²SCAN, with Bader's analysis of the density", "program": "our DFT code", "known_error": "In our tests on over 100 crystals, our DFT code's and VASP's mean charges of an element differed by 0.01 e in the median, and by about 0.3 e at most, in perchlorates, where our DFT code's match a calculation with all the electrons."}, "notes": ["Sites are numbered by element in the order of the structure's list, and are given only where an element's atoms differ by 0.05 e or more.", "A Bader charge is not an oxidation state: in a salt it's usually smaller, and in an alloy it also counts how the atoms share the space.", "Our own script averages the atoms' charges, and gives any maximum of the density on a bond between two like atoms of a non-metal or metalloid to those atoms.", "Electrons between the atoms, as in an electride, count as an atom's unless the density has a maximum there.", "The values leave out spin–orbit coupling."], "values": {"mean_charges_e": {"La": 1.73, "Pt": -1.04, "Si": 1.71}, "charges_of_unlike_sites_e": {"La1": 1.76, "La2": 1.7, "Pt1": -1.12, "Pt2": -1.01}, "mean_basin_volumes_Å3": {"La": 20.9, "Pt": 24.0, "Si": 9.0}}, "structure": {"cell": {"a": 5.674, "b": 6.476, "c": 9.298}, "sites": [["La", "2a", 0, 0, 0], ["La", "2a", 0, 0, 0.4654], ["Pt", "2b", 0, 0.5, 0.0368], ["Pt", "8e", 0.2453, 0.2808, 0.2382], ["Si", "2b", 0, 0.5, 0.785]], "relaxed_in": "r²SCAN", "starting_structure": "a calculated one from the Alexandria database"}, "ground_state": {"method": "r²SCAN", "program": "our DFT code", "energy_above_hull_meV_per_atom": 68, "magnetic_order": "none"}, "run_times": {"this_property": ["Our DFT code, r²SCAN single point with Bader charges (8 atoms, 576 k-points): 70 s on 4 vCPUs (AMD EPYC)."]}}